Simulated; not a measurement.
{"formula": "Ag6IrBr12", "space_group": "R-3", "property": "magnetic ground state among collinear orders", "method": {"name": "r²SCAN+rVV10", "program": "dft", "known_error": "On oxides and halides that come out as metals without a U in our tests, it told rightly whether a magnet has a net moment or is an antiferromagnet in 25 of 44, and gave moments to 32 of 38 that have no magnetic order. Its competing phases and elements may have used any of our builds. Put on one zero, their energies agreed within 0.13 meV per atom in nine of ten, but about one magnetic run in fifty ended in another state."}, "notes": ["The values leave out spin–orbit coupling."], "caution": "Some of these results are doubtful; see the notes after them.", "values": {"magnetic_order": "none", "kind_of_order_is_decided_in_this_method": true, "net_moment_μB_per_formula_unit": 0.0}, "structure": {"cell": {"a": 11.666, "c": 12.711}, "sites": [["Ag", "18f", 0.0328, 0.2675, 0.6479], ["Ir", "3a", 0, 0, 0], ["Br", "18f", 0.0157, 0.199, 0.3822], ["Br", "18f", 0.0315, 0.1863, 0.8876]], "relaxed_in": "r²SCAN+rVV10", "starting_structure": "a calculated one from the Alexandria database"}, "ground_state": {"method": "r²SCAN+rVV10", "program": "dft", "energy_above_hull_meV_per_atom": 23}, "notes_on_the_results": {"notes": ["The crystal's relaxation moved far from the starting structure.", "The crystal's strongest bonds, judged by their lengths, formed layers before its relaxation, and now form a three-dimensional network.", "No lower state came from starting with parallel or opposed spins.", "In our runs, under 1% of the halogen-rich crystals that began from a measured structure were metals without moments. So the real crystal may distort, split its valences or take moments, and have a gap, though HSE06 seldom opened one in such a metal's own structure."]}}